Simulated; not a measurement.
{"formula": "Cs2Ba2US6", "space_group": "C2/m", "property": "electric field gradients and quadrupole couplings", "method": {"name": "r²SCAN+rVV10", "program": "dft", "known_error": "In our tests on 74 crystals, 83 quadrupole couplings of various elements lay typically 10% from the measured ones, and within 25% four times in five, though small ones can be far off."}, "notes": ["The gradients are for atoms at rest. Vzz is the tensor's principal value of largest size. A coupling is the size of eQVzz/h, for the isotope's tabulated quadrupole moment Q (Stone, IAEA, INDC(NDS)-0833, 2021). A site's number counts its element's sites in the structure's order. The gradients are calculated with harder PAW data than usual, which can change the gradients at elements other than U by about a tenth.", "Spin–orbit coupling is left out, which can move the gradients at and beside U. In our tests it moved some heavy elements' by next to nothing, and Bi's in Bi₂Se₃ by over half.", "The remaining notes are on the crystal's structure and ground state.", "The gap in r²SCAN+rVV10 is typically 20 to 30% too narrow, by our tests.", "With spin–orbit coupling a gap in r²SCAN+rVV10 is usually too narrow, so it needn't be nearer the real one than the gap without."], "values": {"sites": {"Cs": {"Vzz_1e21_V_per_m2": -8.13, "asymmetry": 0.58, "isotope": "133Cs", "quadrupole_coupling_size_MHz": 0.674, "highest_NQR_line_MHz": 0.139}, "Ba": {"Vzz_1e21_V_per_m2": 8.15, "asymmetry": 0.32, "isotope": "137Ba", "quadrupole_coupling_size_MHz": 46.5, "highest_NQR_line_MHz": 23.7}, "U": {"Vzz_1e21_V_per_m2": 4.51, "asymmetry": 0.01, "Vzz_axis": "at 58° to its shortest bond (to S)"}, "S1": {"Vzz_1e21_V_per_m2": 1.2, "asymmetry": 0.19, "isotope": "33S", "quadrupole_coupling_size_MHz": 2.01, "highest_NQR_line_MHz": 1.01}, "S2": {"Vzz_1e21_V_per_m2": 1.35, "asymmetry": 0.28, "isotope": "33S", "quadrupole_coupling_size_MHz": 2.26, "highest_NQR_line_MHz": 1.14}}}, "structure": {"cell": {"a": 7.724, "b": 12.888, "c": 8.351, "beta": 108.25}, "sites": [["Cs", "4g", 0, 0.1796, 0], ["Ba", "4h", 0, 0.3373, 0.5], ["U", "2c", 0, 0, 0.5], ["S", "4i", 0.2059, 0, 0.3111], ["S", "8j", 0.2026, 0.1416, 0.6843]], "relaxed_in": "r²SCAN+rVV10", "starting_structure": "a calculated one from the Alexandria database"}, "ground_state": {"method": "r²SCAN+rVV10", "program": "dft", "energy_above_hull_meV_per_atom": 59, "magnetic_order": "none"}, "run_times": {"this_property": ["r²SCAN+rVV10 single point with electric field gradients (11 atoms, 100 k-points, 800 eV cutoff): 43 s on 16 vCPUs (AMD EPYC)."]}}